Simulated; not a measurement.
{"material": "Rh(111) on CaF₂(111) (fluorite structure)", "family": "metal films on oxides and halides", "design": {"metal": "Rh(111)", "substrate": "CaF2(111)"}, "interface": "Rh(111) on CaF₂(111) (fluorite structure)", "metal_structure": "fcc", "model": "A clean film on a clean face, at 0 K. It is strained to a common cell with at least six of its atoms to a layer, and never to a smaller one or a multiple of that, even where the two lattices match, so it usually meets the face at many different sites. The work of adhesion is the work to part them, or twice the metal's surface energy if that is less. The contact angle follows from it by the Young–Dupré equation.", "method": "r²SCAN+rVV10 with PAW at 450 eV, in the DFT code. The learned potential PET-MAD searched for the face's reconstruction and the film's placing, and DFT relaxed the lowest that it found, with the ceramic's lower half held and the film's outer layers rigid. There is no dipole correction. Each material's crystal and surface energy, and an insulator's band edges, were calculated once beforehand, and aren't among this design's timed runs.", "check_against_measurements": {"summary": "The work of adhesion was compared with published wetting, mostly read at second hand (Harding 1970, Ogino 1973, Li 1992, Gladkikh 2015, and others). Nearly all is of liquid drops, whose works were divided by 0.78, the median ratio of the liquids' measured tensions to the calculated surface energies. On 46 pairs, changes were 0.73 J/m² off, against 0.84 for predicting none, but changes of substrate alone were no better than predicting none, and Fe, Co and Ni on silica came out about 1 J/m² too low. So the least change is supported only for a change of metal. A single contact angle, fitted to all pairs, does better, at 0.60. Pairs that reacted in the laboratory were left out, though some are allowed here, such as Ti on MgO. The angle was not scored, and the height and the barrier are unchecked. Three pairs that were found later, on Y₂O₃ and BaTiO₃, were missed by 0.4 to 0.6 J/m², and leave those figures nearly as they are. Only 16 of the listed crystals were compared, so the rest are unchecked, as are films of Sb, Bi and compounds.", "properties": {"work of adhesion": {"bar": "missed, with an error in a change of 0.73 J/m² where at most 0.45 was allowed, and 73% of signs right where 80% were needed", "least_change_taken_as_resolved": "0.8 J/m²"}}, "failed": {"a work of adhesion's change between two substrates": "an error in a change of 0.68 J/m², against a bar of 0.45 and 0.60 for predicting no change"}}, "known_limit": "The work to part is the strained film's, while the metal's surface energy is the unstrained one. The contact angle, the cap on the work of adhesion and any interface energy therefore mix the two, and may be biased where the strain changes the film's area by over 5%, as it does in this cell. The size of that bias wasn't calculated.", "work_of_adhesion_J_per_m2": 0.57, "work_to_part_J_per_m2": 0.57, "work_to_part_before_sides_relax_J_per_m2": 0.82, "work_to_part_by_PET_MAD_J_per_m2": 0.34, "given_back_as_sides_relax_J_per_m2": {"film": 0.23, "ceramic": 0.02}, "contact_angle_degrees": 142, "metal_surface_energy_J_per_m2": 2.67, "ceramic_surface_energy_mean_of_both_faces_J_per_m2": 0.6, "first_layer_above_highest_ceramic_atom_angstrom": 2.51, "first_layer_to_nearest_ceramic_atom": {"Rh–F": {"least_angstrom": 2.27, "mean_angstrom": 2.93, "film_atoms": 9, "film_atoms_near_the_least": 3, "near_means_within_angstrom": 0.35}, "Rh–Ca": {"least_angstrom": 3.32, "mean_angstrom": 3.61, "film_atoms": 9, "film_atoms_near_the_least": 6, "near_means_within_angstrom": 0.35}}, "in_the_top_angstrom_of_a_cell_of_the_bare_face": "1 F and 1 Ca", "area_angstrom2": 50.8, "film_principal_strains": [-0.0468, -0.0468], "angle_as_laid_between_film_shortest_in_plane_bond_and_face_shortest_repeat_degrees": 0.0, "k_mesh": [4, 4, 1], "electron_barrier_with_HSE06_edges_eV": 4.12, "ceramic_HSE06_gap_on_its_mesh_eV": 9.53, "barrier_range_over_the_middle_atoms_eV": 0.1, "barrier_definition": "The bulk's HSE06 conduction edge, lined up on the electrostatic potential at the slab's middle atoms, less the slab's r²SCAN+rVV10 Fermi level. The range is the span of those atoms' line-ups. That span is between single sites of a thin, relaxed slab, and isn't the mean's error. In 173 test designs the innermost atoms alone moved the mean by at most about 0.25 eV.", "bulk_HSE06_and_r2SCAN_edges_seconds_on_16_CPUs": 4, "structure_relaxed_by_PET_MAD": {"cell_angstrom": [[7.66, 0.0, 0.0], [3.83, 6.633, 0.0], [0.0, 0.0, 28.222]], "elements": ["F", "F", "F", "F", "Ca", "Ca", "Ca", "Ca", "F", "F", "F", "F", "F", "F", "F", "F", "Ca", "Ca", "Ca", "Ca", "F", "F", "F", "F", "F", "F", "F", "F", "Ca", "Ca", "Ca", "Ca", "F", "F", "F", "F", "Rh", "Rh", "Rh", "Rh", "Rh", "Rh", "Rh", "Rh", "Rh", "Rh", "Rh", "Rh", "Rh", "Rh", "Rh", "Rh", "Rh", "Rh", "Rh", "Rh", "Rh", "Rh", "Rh", "Rh", "Rh", "Rh", "Rh", "Rh", "Rh", "Rh", "Rh", "Rh", "Rh", "Rh", "Rh", "Rh"], "positions_angstrom": [[3.834, 2.212, 5.5], [5.749, 5.528, 5.5], [7.664, 2.212, 5.5], [9.579, 5.528, 5.5], [1.916, 1.104, 6.313], [3.831, 4.42, 6.313], [5.746, 1.104, 6.313], [7.661, 4.42, 6.313], [3.832, 6.633, 7.116], [1.917, 3.316, 7.116], [7.662, 6.633, 7.116], [5.747, 3.316, 7.116], [1.916, 1.105, 8.659], [3.83, 4.422, 8.659], [5.745, 1.105, 8.659], [7.66, 4.422, 8.659], [0.0, 0.0, 9.454], [1.915, 3.317, 9.454], [3.83, 0.0, 9.454], [5.745, 3.317, 9.454], [3.833, 2.214, 10.309], [5.747, 5.529, 10.309], [7.662, 2.215, 10.307], [9.577, 5.53, 10.257], [11.481, 6.631, 11.844], [9.582, 3.339, 11.844], [7.681, 6.631, 11.844], [5.751, 3.322, 11.885], [3.815, 2.204, 12.636], [5.753, 5.557, 12.635], [7.689, 2.205, 12.633], [9.581, 5.534, 12.549], [1.92, 1.111, 13.359], [3.836, 4.434, 13.408], [5.754, 1.113, 13.401], [7.673, 4.433, 13.411], [12.135, 7.04, 16.118], [10.912, 4.821, 15.497], [13.434, 9.288, 16.12], [9.6, 7.09, 15.499], [8.29, 4.82, 15.502], [10.87, 9.268, 16.132], [14.73, 7.041, 16.118], [13.431, 4.831, 16.133], [15.996, 9.268, 16.129], [13.435, 7.792, 18.324], [12.128, 5.58, 18.319], [14.698, 10.03, 18.318], [10.865, 7.768, 18.318], [9.607, 5.58, 17.618], [12.172, 10.03, 18.317], [16.004, 7.767, 18.317], [14.742, 5.58, 18.318], [17.264, 10.004, 18.34], [14.712, 8.531, 20.535], [13.435, 6.32, 20.535], [12.158, 4.109, 20.535], [12.158, 8.531, 20.535], [10.882, 6.32, 20.535], [9.605, 4.109, 20.535], [9.605, 8.531, 20.535], [8.328, 6.32, 20.535], [7.052, 4.109, 20.535], [12.158, 7.057, 22.722], [10.882, 4.846, 22.722], [13.435, 9.268, 22.722], [9.605, 7.057, 22.722], [8.328, 4.846, 22.722], [10.882, 9.268, 22.722], [14.711, 7.057, 22.722], [13.435, 4.846, 22.722], [15.988, 9.268, 22.722]]}, "structure_relaxed_by_DFT": {"cell_angstrom": [[7.66, 0.0, 0.0], [3.83, 6.633, 0.0], [0.0, 0.0, 28.222]], "elements": ["F", "F", "F", "F", "Ca", "Ca", "Ca", "Ca", "F", "F", "F", "F", "F", "F", "F", "F", "Ca", "Ca", "Ca", "Ca", "F", "F", "F", "F", "F", "F", "F", "F", "Ca", "Ca", "Ca", "Ca", "F", "F", "F", "F", "Rh", "Rh", "Rh", "Rh", "Rh", "Rh", "Rh", "Rh", "Rh", "Rh", "Rh", "Rh", "Rh", "Rh", "Rh", "Rh", "Rh", "Rh", "Rh", "Rh", "Rh", "Rh", "Rh", "Rh", "Rh", "Rh", "Rh", "Rh", "Rh", "Rh", "Rh", "Rh", "Rh", "Rh", "Rh", "Rh"], "positions_angstrom": [[3.834, 2.212, 5.5], [5.749, 5.528, 5.5], [7.664, 2.212, 5.5], [9.579, 5.528, 5.5], [1.916, 1.104, 6.313], [3.831, 4.42, 6.313], [5.746, 1.104, 6.313], [7.661, 4.42, 6.313], [3.832, 6.633, 7.116], [1.917, 3.316, 7.116], [7.662, 6.633, 7.116], [5.747, 3.316, 7.116], [1.916, 1.105, 8.659], [3.83, 4.422, 8.659], [5.745, 1.105, 8.659], [7.66, 4.422, 8.659], [0.0, 0.0, 9.454], [1.915, 3.317, 9.454], [3.83, 0.0, 9.454], [5.745, 3.317, 9.454], [3.832, 2.214, 10.261], [5.746, 5.529, 10.26], [7.66, 2.214, 10.26], [9.575, 5.529, 10.219], [11.472, 6.628, 11.792], [9.577, 3.348, 11.793], [7.684, 6.627, 11.792], [5.749, 3.324, 11.829], [3.815, 2.209, 12.605], [5.749, 5.554, 12.605], [7.681, 2.21, 12.604], [9.578, 5.536, 12.544], [1.918, 1.112, 13.239], [3.821, 4.439, 13.359], [5.749, 1.102, 13.355], [7.68, 4.441, 13.365], [12.142, 7.037, 16.033], [10.892, 4.819, 15.528], [13.428, 9.264, 16.035], [9.597, 7.061, 15.526], [8.303, 4.82, 15.53], [10.865, 9.258, 16.072], [14.714, 7.037, 16.034], [13.427, 4.821, 16.073], [15.99, 9.258, 16.073], [13.429, 7.782, 18.237], [12.13, 5.568, 18.24], [14.694, 10.014, 18.244], [10.862, 7.763, 18.24], [9.596, 5.569, 17.645], [12.16, 10.013, 18.243], [15.995, 7.762, 18.244], [14.726, 5.567, 18.243], [17.257, 9.992, 18.28], [14.704, 8.519, 20.47], [13.428, 6.308, 20.47], [12.151, 4.096, 20.47], [12.151, 8.519, 20.47], [10.874, 6.308, 20.47], [9.598, 4.096, 20.47], [9.598, 8.519, 20.47], [8.321, 6.308, 20.47], [7.044, 4.096, 20.47], [12.151, 7.044, 22.657], [10.874, 4.833, 22.657], [13.427, 9.256, 22.657], [9.598, 7.044, 22.657], [8.321, 4.833, 22.657], [10.874, 9.256, 22.657], [14.704, 7.044, 22.657], [13.427, 4.833, 22.657], [15.981, 9.256, 22.657]]}, "run_times": ["search of a film's placings with PET-MAD (72 atoms): 50 s on 16 vCPUs (Intel Xeon).", "r²SCAN+rVV10 relaxation of a slab, 5 runs (36 to 72 atoms): 28 to 263 s each on 16 vCPUs (AMD EPYC).", "r²SCAN+rVV10 levels of a slab (72 atoms): 56 s on 16 vCPUs (AMD EPYC)."]}